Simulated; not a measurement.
{"formula": "La3CoSn", "space_group": "P-1", "property": "Mössbauer parameters", "of": {"nucleus": "119Sn"}, "method": {"name": "r²SCAN", "program": "dft", "known_error": "In our tests its isomer shifts missed 27 measured ones by 0.12 mm/s on average, and its splittings were typically a quarter off, and too large for tin(II)."}, "notes": ["The parameters are for atoms at rest. Velocities are for the γ ray of 23.87 keV. The splitting has the sign of eQVzz, for the excited level's tabulated quadrupole moment Q of −132 mb (Stone, IAEA, INDC(NDS)-0833, 2021).", "The isomer shift is against CaSnO₃ or SnO₂, from the density at the nucleus by a straight line that is fitted to the measured shifts of 27 sites. How well it ranks similar crystals hasn't been tested.", "Spin–orbit coupling is left out, which can move the gradients at and beside Sn. In our tests it moved some heavy elements' by next to nothing, and Bi's in Bi₂Se₃ by over half.", "Where the asymmetry is near 1, the signs and Vzz's axis say little.", "The remaining notes are on the crystal's structure and ground state.", "r²SCAN puts the magnetic metals Cr, Fe and Co too low in energy beside many of their compounds, so one that has been made can seem unstable, most of all where that element is among its competing phases."], "caution": "The crystal's structure or ground state is in some doubt; see the notes after the results.", "structure": {"cell": {"a": 6.159, "b": 6.959, "c": 7.249, "alpha": 107.98, "beta": 100.1, "gamma": 92.47}, "sites": [["La", "2i", 0.1746, 0.3858, 0.156], ["La", "2i", 0.2945, 0.3, 0.66], ["La", "2i", 0.3129, 0.854, 0.7673], ["Co", "2i", 0.438, 0.6897, 0.0094], ["Sn", "2i", 0.1898, 0.9027, 0.25]], "relaxed_in": "r²SCAN", "starting_structure": "a calculated one from the Alexandria database"}, "values": {"sites": {"Sn": {"isomer_shift_mm_per_s": 1.83, "quadrupole_splitting_mm_per_s": -0.56, "Vzz_1e21_V_per_m2": 6.1, "asymmetry": 0.84, "Vzz_axis": "at 71° to its shortest bond (to Co)"}}}, "ground_state": {"method": "r²SCAN", "program": "dft", "energy_above_hull_meV_per_atom": 67, "magnetic_order": "none"}, "notes_on_the_results": {"notes": ["By Löwdin's projections, Sn's valence shell holds 1.39 s and 3.07 p electrons, of which the p orbital along the axis of Vzz holds 1.01 electrons, and the two across it 1.03 each on average. These counts move charge from anions to cations, so they compare only between sites with like neighbours, and to about 0.03 electron. In our tests an imbalance of under 0.2 electron followed the gradient poorly. In a few test crystals an s electron was worth about +3.6 mm/s of shift, and a p electron −0.4.", "The remaining notes are on the crystal's structure and ground state.", "Another structure of this formula, one from Alexandria in space group Pm-3m, lies 38 meV per atom below the crystal."]}, "run_times": {"this_property": ["r²SCAN single point with electric field gradients, 2 runs (10 atoms): 81 s (693 k-points) and 2.2 min (1,404 k-points) on 16 vCPUs (Intel Xeon).", "r²SCAN single point (10 atoms, 336 k-points): 61 s on 16 vCPUs (Intel Xeon).", "Together these used 74 vCPU-minutes."]}}